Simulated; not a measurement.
{"formula": "SrCaPd4Ge2", "space_group": "P-6m2", "property": "optical response and colour of a metal", "method": {"name": "r²SCAN", "program": "dft", "known_error": "In our tests on 21 metals, its reflectance near 633 nm missed the measured one by 4 percentage points in the median, but by 19 to 28 in copper, TiN and AuAl₂, and in an earlier test by 38 in VN."}, "notes": ["The spectrum is that of independent particles, without local fields or spin–orbit coupling. The free electrons' damping isn't calculated, but taken as 0.1 eV. The transitions between bands are smeared by 0.1 eV, and their lifetimes, which would smooth peaks and dips, are left out.", "A reflectance is a flat surface's at normal incidence, and the colour is that of its mirror reflection in daylight. They and ε are means over polarisations. The film is free-standing and has that mean ε, and the sunlight is AM1.5G. The sphere is far smaller than the wavelength, and a value for a range is a mean over photon energy.", "The lowest plasmon is taken as the first energy at which ε₁ rises through zero with an ε₂ under 2, or under 5 if that zero is sharp. The strongest peak of energy loss can lie far higher. Over 8 eV ε₁ often grazes zero, so the plasmon can be many eV wide, and another zero could have counted. Its energy hasn't been tested against measurement."], "values": {"unscreened_plasma_energy_of_free_electrons_eV": 5.72, "least_unscreened_plasma_energy_over_polarisations_eV": 2.55, "polarisation_of_plasmon_and_onset": "across c", "lowest_plasmon_eV": 12.06, "interband_onset_eV": null, "reflectance_percent": {"450 nm": 41, "550 nm": 45, "633 nm": 61, "650 nm": 65}, "permittivity_at_633_nm": {"ε1": -4.3, "ε2": 5.3}, "interband_ε2": {"0.5 eV": 30, "0.75 eV": 12, "1 eV": 6.6, "1.25 eV": 8.1, "1.5 eV": 9.4, "2 eV": 4.9, "3 eV": 5.0, "5 eV": 5.7}, "plasmonic_quality_−ε1/ε2_at_633_nm": 0.81, "colour_CIELAB": {"L*": 74, "a*": 5, "b*": 8, "C*": 9}, "sunlight_absorbed_by_an_opaque_piece_percent": 37, "daylight_through_a_10_nm_film_percent": 52, "width_of_hyperbolic_range_eV": 0.28, "absorption_of_a_small_sphere_in_water_um2_per_um3": {"400 to 700 nm": 35, "700 to 1350 nm": 3.9}, "mean_interband_ε2_from_800_to_2500_nm": 11}, "structure": {"cell": {"a": 4.355, "c": 10.067}, "sites": [["Sr", "1a", 0, 0, 0], ["Ca", "1d", "1/3", "2/3", 0.5], ["Pd", "2g", 0, 0, 0.3145], ["Pd", "2h", "1/3", "2/3", 0.2071], ["Ge", "2i", "2/3", "1/3", 0.2606]], "relaxed_in": "r²SCAN", "starting_structure": "a calculated one from the Open Quantum Materials Database"}, "ground_state": {"method": "r²SCAN", "program": "dft", "energy_above_hull_meV_per_atom": 66, "magnetic_order": "none"}, "notes_on_the_results": {"notes": ["The free electrons' plasma energy is 5.72 eV (6.8 across c and 2.5 along c). The plasmon is given for light polarised across c, where the crystal conducts best. That polarisation's ε₁ first rises through zero at 3.46 eV, but with an ε₂ of 4.9 that is too damped to count as a plasmon. With such a loss a zero counts only if its width is under a fifth of its energy, and this one's width is 2.88 eV. The lowest zero that is sharp, or has little loss, is the plasmon at 12.06 eV.", "Up to 8 eV, the mean ε₂ of the transitions between bands has local peaks of 9.5 at 1.4 eV, 7.0 at 2.4 eV and 6.7 at 4.1 eV. For light polarised across c, the ε₂ of the transitions between bands is already over 1 at 0.3 eV, the lowest energy that is looked at, so no onset is given. A clear window, in which it stays under 1 just above the plasmon, is looked for only where the plasmon lies under 5 eV.", "At 633 nm, by axis, ε is −6.7 + 3.7i across c and 0.53 + 8.4i along c. Depending on the polarisation, it reflects 73% across c and 38% along c, a contrast of 35 points.", "Between 0.5 and 5 eV, a small sphere of it in water absorbs with its most prominent peak at 2.80 eV, where its cross-section for each volume is 46 μm² per μm³ and ε is −2.3 + 5.3i for the polarisation that absorbs most. By 5 eV that cross-section has risen further, to 64. The sphere's plasmon needs ε₁ near −3.5 and a small ε₂.", "From 0.97 eV to 1.25 eV the crystal is hyperbolic: ε₁ is negative for one polarisation and positive for another, and in both larger in size than ε₂. The loss matters least at 1.12 eV, where ε is −41 + 9.3i across c and 13 + 7.4i along c. Its lower end is set by the positive ε₁, and just beyond it ε is 5.6 + 5.6i along c. Its upper end is set by the positive ε₁, and just beyond it ε is 15 + 16i along c."]}, "run_times": {"this_property": ["r²SCAN single point with independent-particle optics (8 atoms, 500 k-points, 140 bands, k·p interpolation between the k-points): 79 s on 4 vCPUs (AMD EPYC)."]}}